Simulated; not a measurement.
{"material": "amorphous Ge₅₀Te₃₀Se₂₀", "nominal_atomic_percent": {"Ge": 50.0, "Se": 20.0, "Te": 30.0}, "how_its_cells_were_made": "A learned potential (a NEP) cooled 6 melts of about 100 atoms (starting temperature 1200 K) at 0.7 K/ps, under 0.3 GPa, and another, PET-MAD, annealed them. VASP, in r²SCAN+rVV10 without spin, then relaxed each glass's atoms and volume at 0 K. The melts were cooled under a load, which was chosen to bring six trial glasses near their measured densities. So fast a quench leaves more disorder than a real glass has, and the composition may really crystallise or unmix.", "cell": "Number 4 of 6. One cell's values scatter about the glass's.", "atoms_in_the_cell": {"Ge": 50, "Se": 20, "Te": 30}, "structure": {"method": "A learned potential's quench, last relaxed in r²SCAN+rVV10 by our DFT code.", "cubic_cell_side_angstrom": 14.27, "positions_angstrom": {"Ge": [[4.74, 10.14, 3.4], [11.42, 4.61, 10.6], [4.96, 13.72, 3.76], [9.22, 12.46, 1.07], [10.75, 2.24, 10.44], [3.97, 4.56, 0.98], [1.62, 4.74, 12.31], [9.93, 5.12, 1.12], [3.86, 1.21, 13.14], [4.89, 6.45, 13.71], [11.01, 9.91, 8.45], [5.95, 14.18, 12.62], [12.05, 13.86, 3.41], [6.13, 4.65, 4.85], [2.94, 5.32, 3.09], [14.11, 7.2, 9.56], [8.87, 11.87, 5.64], [9.62, 2.42, 1.35], [7.63, 3.48, 3.09], [7.97, 2.45, 7.9], [2.85, 0.7, 3.19], [3.31, 9.32, 9.64], [14.11, 11.31, 10.25], [6.65, 1.23, 4.43], [12.87, 10.22, 4.75], [1.04, 12.4, 12.41], [1.86, 7.49, 1.96], [2.26, 1.01, 0.81], [10.76, 10.85, 12.51], [10.01, 10.35, 2.19], [12.74, 7.77, 11.52], [12.46, 3.8, 3.33], [2.83, 6.4, 6.72], [6.01, 7.9, 7.74], [5.57, 6.17, 10.92], [0.4, 0.6, 8.29], [0.71, 3.4, 10.11], [7.1, 12.27, 9.79], [14.14, 1.3, 5.93], [1.11, 9.76, 5.34], [4.34, 12.57, 11.55], [7.59, 0.29, 10.78], [9.43, 9.63, 4.5], [9.56, 6.14, 10.03], [9.84, 0.46, 11.98], [7.5, 7.66, 1.81], [2.82, 2.98, 4.16], [7.09, 12.58, 14.09], [7.32, 4.74, 7.05], [0.3, 5.47, 3.62]], "Se": [[11.08, 12.93, 13.94], [10.36, 2.37, 8.1], [5.69, 8.59, 10.2], [10.53, 8.36, 10.57], [4.74, 12.07, 9.24], [4.47, 6.49, 4.61], [5.44, 5.4, 8.38], [0.69, 7.21, 5.5], [2.52, 14.23, 11.46], [3.68, 8.73, 7.08], [6.62, 2.27, 9.86], [7.42, 5.35, 1.21], [13.78, 7.04, 1.93], [2.2, 2.09, 8.73], [5.45, 8.42, 0.92], [7.62, 8.07, 4.17], [0.96, 12.61, 8.31], [11.4, 8.38, 5.07], [1.0, 3.38, 5.7], [7.93, 5.83, 11.68]], "Te": [[7.48, 10.84, 12.14], [0.76, 13.69, 4.35], [1.4, 3.51, 0.75], [8.19, 10.6, 8.03], [2.31, 6.59, 10.04], [4.09, 3.54, 11.96], [7.56, 0.18, 6.7], [10.18, 5.14, 3.77], [4.49, 11.91, 5.51], [9.72, 8.31, 0.58], [11.58, 12.37, 5.9], [12.48, 5.52, 12.79], [0.31, 13.67, 0.39], [4.94, 12.26, 1.47], [13.99, 9.34, 8.15], [13.29, 1.24, 10.5], [13.35, 9.72, 13.06], [9.18, 14.26, 2.94], [3.11, 10.59, 12.68], [12.53, 10.99, 2.24], [11.74, 1.94, 5.12], [4.72, 2.62, 5.93], [2.05, 10.04, 2.67], [13.09, 4.94, 8.52], [9.24, 6.46, 7.46], [12.28, 2.26, 1.12], [5.34, 2.42, 1.65], [11.43, 12.11, 10.07], [2.32, 7.31, 13.62], [8.42, 2.27, 13.32]]}}, "density": {"method": "The volume that VASP's r²SCAN+rVV10 gave after the learned potential's quench.", "known_error": "It was about 4% under the measured density in 32 chalcogenide glasses and films.", "g_per_cm3": 5.17}, "thermal_conductivity": {"method": "Calculated by the harmonic theory of Allen and Feldman, in r²SCAN+rVV10 without spin, by our plane-wave PAW DFT code. That relaxed the cell's atoms again at its volume, to 0.003 eV/Å, and found its force constants by perturbation theory, at 300 eV and Γ. They were interpolated to 4×4×4 wavevectors, with the long-ranged forces of the Born charges. A mode's diffusivity sums its couplings to the others by the heat flux, and we gave that sum's delta function a Gaussian's standard deviation of 0.36 meV, which is four spacings of the lower half of the modes. The modes have Bose–Einstein statistics, and the structure is frozen at every temperature. Anharmonicity, the long free paths of sound waves, any electrons' heat and a film's interfaces are left out.", "known_error": "It usually reads low, and it failed its check on changes. For about 35 chalcogenide glasses and films at room temperature, it gave a median of about 0.75 of the measured value, and 0.6 to 1.15 for eight in ten. Most bulk selenides read about 0.7, as did Ge₂Sb₂Te₅, the best-measured film, while one laboratory's films and two Te-rich glasses mostly read high. It followed the changes among bulk Ge–Ga–Se glasses, but among like tellurides it did worse than assuming none. Other temperatures are unchecked, and many such glasses soften or crystallise below 600 K.", "at_300_k_w_per_m_k": 0.177, "along_x_y_and_z_at_300_k_w_per_m_k": [0.178, 0.185, 0.169], "by_temperature_w_per_m_k": {"100 K": 0.161, "150 K": 0.171, "200 K": 0.174, "250 K": 0.176, "300 K": 0.177, "400 K": 0.178, "500 K": 0.179, "600 K": 0.179}}, "dielectric_response": {"method": "Perturbation theory in r²SCAN+rVV10 by our DFT code, on one shifted k-point, with the ions' part from the harmonic modes at Γ. One soft mode can dominate that part in a cell.", "known_error": "These weren't checked against measurements, and defect levels in a quenched cell's gap can inflate them. In 99 chalcogenide cells the electronic constant was a median 6% above that of a method in VASP, and the static one 9%. In this cell, the program warned that the k-points may be too few for this response.", "electronic_dielectric_constant": 17.6, "static_dielectric_constant": 35.4, "mean_born_charges_e": {"Ge": 2.11, "Se": -2.26, "Te": -2.01}}, "run_times": ["r²SCAN+rVV10 relaxation, perturbation theory with a field and Allen–Feldman sums in our DFT code (100 atoms): 1,221 s on 16 vCPUs (AMD EPYC)."]}